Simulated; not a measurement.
{"material": "amorphous Hf₅₈La₃₄Sr₈ oxide", "family": "amorphous high-κ oxides", "design": {"base": "Hf", "second": "Sr", "second_percent": 8, "third": "La", "third_percent": 34, "fourth": null, "fourth_percent": 0, "nitrogen": 0}, "nominal_atomic_percent": {"Hf": 21.09, "La": 12.36, "O": 63.64, "Sr": 2.91}, "method": "One cell of this glass, which learned potentials quenched from the melt and DFT then relaxed. One cell's values scatter about the glass's. Springs kept the hot anions from pairing. So fast a quench leaves more disorder than a real glass has, and the composition may really crystallise or unmix. VASP then calculated the cells in r²SCAN+rVV10 at one k-point, without spin. A cell counts as relaxed if no force is over 0.15 eV/Å. A learned potential proposes how the ions follow a strain or a field, and directions in which it slides are pinned. That can leave one cell's modulus a fifth too high. The moduli are Voigt's averages, an upper bound. Neighbours are counted within 1.32 times the cation's usual distance to its three nearest anions, and their means are over the cations. The mean bond length averages each kind of bond's median. The formation energy is from the elements' crystals and molecules, whose runs had their own cutoff and k-meshes, with no correction. The electrons' responses are plain r²SCAN's. The spectrum is of independent electrons on a finer mesh, with the empty bands raised by HSE06's shift. Tauc's line is fitted where α is 30,000 to 200,000 per cm, and no gap is given where it ends well below the cells' lowest transitions. The index is at 633 nm, from ε∞ in a finite field, with that spectrum's dispersion.", "check_against_measurements": {"summary": "Against measurements on dense films and bulk glasses of oxides and oxynitrides, this method's mean error, and its root-mean-square error in a change, were: density 1% low and 5% (45 cases); Young's modulus 18% low and 21% (29 cases); index 1% high and 3% (34 cases); dielectric constant κ 3% low and 37% (76 cases); Tauc gap 13% low and 23% (31 cases, and 1 with no value). Over amorphous materials of all sorts, they were 1% high and 2% for 50 bond lengths, and 1% high and 13% for 53 coordination numbers. No formation energy or thermal conductivity was compared.", "properties": {"density": {"bar": "met", "least_change_taken_as_resolved": "12%"}, "Young's modulus": {"bar": "missed, with an error in a change of 21% (23% among films), against a bar of 11% and 64% for predicting no change", "least_change_taken_as_resolved": "26%"}, "refractive index": {"bar": "missed, with an error in a change of 4.1% among films, against a bar of 3.5% and 19% for predicting no change", "least_change_taken_as_resolved": "7%"}, "dielectric constant κ": {"bar": "missed, with an error in a change of 37% (45% among films), against a bar of 15% and 90% for predicting no change", "least_change_taken_as_resolved": "57%"}, "Tauc gap": {"bar": "missed, with an error in a change of 23%, against a bar of 9% and 39% for predicting no change", "least_change_taken_as_resolved": "26%"}, "mean bond length": {"bar": "missed, with an error in a change of 2.7% among films, against a bar of 2% and 22% for predicting no change", "least_change_taken_as_resolved": "4%"}, "mean coordination number": {"bar": "missed, with an error in a change of 13% (15% among films), against a bar of 10% and 69% for predicting no change", "least_change_taken_as_resolved": "17%"}}}, "known_limit": "In the comparison with measurements, five of nine films with much La or Zr had a calculated κ of 1.6 to 1.8 times the measured one, though two of LaLuO₃ had a third too little. So a rise in κ that comes from adding either may not be real.", "atoms_in_the_cell": {"Hf": 21, "La": 12, "O": 63, "Sr": 3}, "density_g_per_cm3": 7.875, "youngs_modulus_gpa": 114.119, "mean_coordination": 6.5, "mean_bond_length_angstrom": 2.288, "formation_energy_ev_per_atom": -3.743, "static_dielectric_constant": 19.889, "refractive_index": 2.045, "tauc_gap_ev": 5.503, "bulk_modulus_gpa": 100.989, "shear_modulus_gpa": 43.502, "electronic_dielectric_constant": 4.065, "hse06_gap_between_levels_at_gamma_ev": 5.086, "failures": [], "structure_from_the_learned_potential": {"cubic_cell_side_angstrom": 11.241, "positions_angstrom": {"Hf": [[5.018, 2.305, 4.829], [0.105, 7.23, 3.81], [0.08, 7.767, 0.445], [10.934, 10.367, 2.667], [10.429, 0.499, 7.494], [3.994, 7.556, 7.03], [5.609, 6.147, 4.427], [8.705, 1.894, 1.399], [9.375, 9.18, 5.827], [5.823, 7.32, 10.513], [8.671, 9.774, 10.454], [3.184, 2.091, 10.495], [7.938, 3.951, 3.99], [2.532, 2.468, 6.925], [7.92, 0.56, 4.373], [5.618, 9.779, 4.381], [6.024, 10.055, 7.666], [8.678, 3.4, 7.126], [0.175, 0.181, 10.876], [11.157, 5.206, 6.516], [7.935, 6.525, 7.268]], "La": [[7.97, 7.716, 2.173], [6.966, 1.569, 9.618], [2.691, 1.064, 2.625], [3.154, 7.839, 2.146], [3.111, 9.743, 9.927], [0.005, 8.111, 8.398], [5.12, 4.405, 8.494], [0.147, 4.304, 1.604], [2.169, 5.452, 10.002], [2.609, 4.663, 4.01], [2.086, 10.191, 5.729], [5.599, 4.337, 1.188]], "O": [[2.289, 3.435, 0.332], [0.125, 5.276, 4.493], [7.132, 10.373, 3.128], [10.131, 6.816, 2.004], [3.812, 0.536, 0.384], [1.045, 1.028, 6.962], [8.865, 1.616, 8.072], [3.788, 6.452, 5.345], [4.067, 10.178, 3.208], [10.005, 9.998, 0.796], [9.471, 5.313, 7.961], [11.024, 9.818, 6.858], [0.836, 9.418, 10.383], [4.63, 5.697, 10.774], [10.334, 7.232, 5.826], [0.882, 11.214, 4.028], [5.94, 4.126, 4.714], [10.618, 3.246, 6.752], [6.978, 6.263, 0.564], [4.605, 9.43, 6.136], [2.067, 7.419, 0.034], [7.192, 2.13, 3.056], [10.167, 10.864, 9.296], [6.959, 6.389, 8.998], [7.371, 9.812, 5.785], [1.761, 0.734, 9.828], [4.417, 5.797, 2.775], [9.496, 0.641, 2.996], [8.326, 5.004, 5.747], [1.609, 8.22, 4.652], [9.706, 7.988, 10.32], [7.29, 3.678, 8.528], [5.954, 0.573, 5.092], [7.488, 10.465, 8.935], [9.474, 3.464, 2.745], [4.966, 0.201, 8.496], [1.328, 2.962, 3.035], [9.489, 0.095, 5.696], [8.731, 8.289, 7.558], [1.03, 0.023, 1.403], [2.448, 8.732, 7.747], [6.129, 6.831, 6.365], [2.844, 3.205, 8.779], [5.073, 2.865, 10.399], [11.236, 5.783, 10.957], [4.525, 8.616, 0.255], [4.505, 3.011, 6.66], [10.419, 1.897, 0.342], [3.725, 6.162, 8.322], [0.756, 8.65, 2.197], [5.19, 8.54, 8.666], [4.254, 2.796, 3.049], [3.155, 1.415, 5.188], [0.931, 6.081, 7.949], [9.836, 8.931, 3.844], [7.873, 0.39, 0.217], [7.704, 3.24, 0.317], [5.944, 7.975, 3.601], [7.174, 8.819, 0.104], [1.535, 6.123, 2.556], [7.297, 5.663, 3.172], [8.233, 2.409, 5.391], [1.737, 4.029, 6.15]], "Sr": [[5.759, 10.603, 1.134], [10.983, 2.13, 4.56], [8.765, 5.284, 10.37]]}}, "structure_relaxed_by_dft": {"cubic_cell_side_angstrom": 11.213, "positions_angstrom": {"Hf": [[5.024, 2.301, 4.787], [0.102, 7.202, 3.802], [0.081, 7.763, 0.442], [10.905, 10.335, 2.663], [10.418, 0.517, 7.469], [3.966, 7.537, 7.015], [5.606, 6.15, 4.409], [8.679, 1.903, 1.395], [9.352, 9.153, 5.819], [5.8, 7.301, 10.513], [8.648, 9.742, 10.425], [3.174, 2.067, 10.446], [7.932, 3.965, 3.985], [2.547, 2.45, 6.893], [7.918, 0.569, 4.355], [5.596, 9.773, 4.373], [6.003, 10.03, 7.642], [8.666, 3.386, 7.119], [0.156, 0.191, 10.838], [11.139, 5.169, 6.501], [7.908, 6.492, 7.281]], "La": [[7.956, 7.746, 2.172], [6.956, 1.552, 9.588], [2.686, 1.063, 2.6], [3.162, 7.826, 2.197], [3.071, 9.664, 9.948], [11.212, 8.067, 8.363], [5.102, 4.39, 8.468], [0.147, 4.289, 1.598], [2.177, 5.435, 10.002], [2.616, 4.651, 4.003], [2.1, 10.176, 5.705], [5.553, 4.292, 1.178]], "O": [[2.297, 3.407, 0.327], [0.106, 5.237, 4.471], [7.12, 10.335, 3.119], [10.107, 6.806, 2.003], [3.78, 0.504, 0.371], [1.077, 1.009, 6.931], [8.81, 1.59, 8.03], [3.778, 6.418, 5.336], [4.022, 10.194, 3.232], [9.966, 9.922, 0.814], [9.466, 5.284, 7.952], [10.991, 9.808, 6.846], [0.793, 9.401, 10.36], [4.589, 5.684, 10.757], [10.356, 7.22, 5.828], [0.867, 11.189, 4.025], [5.945, 4.126, 4.66], [10.61, 3.182, 6.782], [6.946, 6.244, 0.59], [4.579, 9.403, 6.121], [2.072, 7.442, 0.005], [7.171, 2.134, 3.043], [10.114, 10.858, 9.276], [6.931, 6.377, 9.002], [7.337, 9.761, 5.785], [1.727, 0.736, 9.781], [4.41, 5.771, 2.769], [9.48, 0.645, 2.976], [8.336, 4.988, 5.749], [1.639, 8.193, 4.603], [9.662, 7.948, 10.287], [7.267, 3.681, 8.5], [5.958, 0.577, 5.087], [7.452, 10.416, 8.921], [9.452, 3.458, 2.725], [4.973, 0.255, 8.436], [1.328, 2.949, 3.019], [9.451, 0.095, 5.689], [8.716, 8.253, 7.542], [1.007, 0.021, 1.393], [2.421, 8.71, 7.727], [6.122, 6.806, 6.347], [2.844, 3.194, 8.744], [5.059, 2.845, 10.369], [0.004, 5.782, 10.917], [4.512, 8.598, 0.298], [4.498, 3.051, 6.595], [10.391, 1.912, 0.327], [3.719, 6.154, 8.316], [0.761, 8.625, 2.198], [5.155, 8.521, 8.664], [4.263, 2.801, 3.003], [3.169, 1.42, 5.148], [0.951, 6.047, 7.92], [9.806, 8.895, 3.836], [7.87, 0.377, 0.225], [7.671, 3.239, 0.318], [5.845, 7.977, 3.549], [7.142, 8.796, 0.103], [1.531, 6.101, 2.542], [7.343, 5.731, 3.238], [8.24, 2.414, 5.361], [1.72, 3.998, 6.118]], "Sr": [[5.742, 10.585, 1.129], [10.971, 2.14, 4.549], [8.749, 5.292, 10.379]]}}, "run_times": ["melt and quench on the learned potential PET-MAD-S 1.6 (with VASP's single points, to correct its pressure), 6 runs (96 to 102 atoms): 5,899 to 9,606 s each on 4 vCPUs (AMD EPYC).", "r²SCAN+rVV10 relaxation in VASP, 6 runs (96 to 102 atoms): 541 to 3,178 s each on 16 vCPUs (AMD EPYC, Intel Xeon).", "r²SCAN response to a field in VASP, 4 runs (96 to 99 atoms): 2,019 to 4,123 s each on 16 vCPUs (AMD EPYC, Intel Xeon).", "r²SCAN+rVV10 force constants in VASP, 4 runs (96 to 99 atoms): 944 to 1,715 s each on 16 vCPUs (AMD EPYC).", "r²SCAN+rVV10 elastic constants in VASP, 6 runs (96 to 102 atoms): 1,347 to 3,643 s each on 16 vCPUs (AMD EPYC, Intel Xeon).", "HSE06 levels in VASP, 4 runs (96 to 99 atoms): 320 to 546 s each on 16 vCPUs (AMD EPYC, Intel Xeon).", "r²SCAN optical spectrum in VASP, 4 runs (96 to 99 atoms): 879 to 1,398 s each on 16 vCPUs (AMD EPYC)."]}